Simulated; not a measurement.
{"formula": "V3Co3Pt2", "space_group": "Pmmm", "property": "magnetic ground state among collinear orders", "method": {"name": "r²SCAN", "program": "dft", "known_error": "On metals of V to Ni other than oxides and halides in our tests, it told rightly whether a magnet has a net moment or is an antiferromagnet in 82 of 96, made strong magnets' net moments 14% too large on average, and gave moments to 13 of 22 that have no magnetic order. Its competing phases and elements may have used any of our builds. Put on one zero, their energies agreed within 0.13 meV per atom in nine of ten, but about one magnetic run in fifty ended in another state."}, "notes": ["The moments are spins alone, and a site's is that within a sphere whose radius is about 0.4 of its atom's shortest bond.", "A label such as V1 counts that element's sites, in the structure's order.", "The values with spin–orbit coupling rest on a further run, with no atom moved and the spins started along c. All the others leave it out.", "Moments that are too large can reverse the polarisation's sign, as they do in iron.", "r²SCAN puts the magnetic metals Cr, Fe and Co too low in energy beside many of their compounds, so one that has been made can seem unstable, most of all where that element is among its competing phases.", "In our tests r²SCAN made most magnetic metals' net moments too large, a few by over half. A weak moment can be several times too large, and even a large one may not be real."], "caution": "Some of these results are doubtful; see the notes after them.", "structure": {"cell": {"a": 3.735, "b": 3.696, "c": 7.427}, "sites": [["V", "1a", 0, 0, 0], ["V", "2s", 0.5, 0, 0.2575], ["Co", "1c", 0, 0, 0.5], ["Co", "1f", 0.5, 0.5, 0], ["Co", "1h", 0.5, 0.5, 0.5], ["Pt", "2r", 0, 0.5, 0.2555]], "relaxed_in": "r²SCAN", "starting_structure": "a calculated one from the Alexandria database"}, "values": {"magnetic_order": "ferrimagnetic", "kind_of_order_is_decided_in_this_method": true, "net_moment_μB_per_formula_unit": 2.33, "magnetisation_T": 0.26, "site_moments_μB": {"V1": 0.77, "V2": -1.2, "Co1": 1.58, "Co2": 1.5, "Co3": 1.5}, "spin_polarisation_at_fermi_level_percent": -34, "with_spin_orbit": {"sizes_of_spin_moments_μB": {"V": {"from": 0.74, "to": 1.16}, "Co": 1.52}, "net_spin_moment_μB_per_formula_unit": 2.38}, "without_it_on_the_same_k_points": {"sizes_of_spin_moments_μB": {"V": {"from": 0.74, "to": 1.19}, "Co": 1.52}, "net_spin_moment_μB_per_formula_unit": 2.33}, "list_of_orders": [{"order": "the ground state's order (spins opposed in all of the Co3–V2 pairs at 2.58 Å, all of the Co1–V2 pairs at 2.59 Å and none of the Co2–V1 pairs at 2.63 Å)", "energy_meV_per_magnetic_atom": 0}, {"order": "spins opposed in half of the Co3–V2 pairs at 2.58 Å, all of the Co1–V2 pairs at 2.59 Å and half of the Co2–V1 pairs at 2.63 Å (0.4 μB on V)", "energy_meV_per_magnetic_atom": 22}, {"order": "spins opposed in all of the Co3–V2 pairs at 2.58 Å, all of the Co1–V2 pairs at 2.59 Å and all of the Co2–V1 pairs at 2.63 Å", "energy_meV_per_magnetic_atom": 25}]}, "ground_state": {"method": "r²SCAN", "program": "dft", "energy_above_hull_meV_per_atom": 88}, "notes_on_the_results": {"notes": ["By their coarse meshes of k-points, the list's energies can be several meV off.", "The polarisation is averaged over about 0.1 eV, and is negative since it favours the minority spin.", "Spins are opposed in all of the Co3–V2 pairs at 2.58 Å and in all of the Co1–V2 pairs at 2.59 Å.", "This is the lowest state found from 46 collinear starts. The list's distances and energies, per V or Co atom, are from rougher runs with fewer k-points, on the structure relaxed from parallel spins. Some spins of a parallel start turned over by themselves, so there is no relaxed parallel state to compare with. The list leaves out further states, from +29 up."]}}